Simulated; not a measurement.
{"title": "Selective deposition: a molecule's loss from a full layer of SiMe₂(NMe₂)₂ [bis(dimethylamino)dimethylsilane] on a disordered RuO₂ layer on Ru(0001), with 3.8 OH per nm² (a model of ruthenium's native oxide), by H₂O [water]", "notation": "A star marks what is bound to the surface. Where an atom or a bond is called the face's, it may be the layer's.", "scope": "Only a few sorts of loss were searched, and “the by-product” is whatever leaves the layer. The co-reactant has to react within the layer. Any that splits elsewhere on the metal and diffuses in is left out. No other isomer of what leaves was searched.", "series": [{"series": "Selective deposition: a molecule's loss from a layer of SiMe₂(NMe₂)₂ [bis(dimethylamino)dimethylsilane] on each surface, by H₂O [water]", "what_changes": "the surface"}, {"series": "Selective deposition: a molecule's loss from a layer of each inhibitor on a disordered RuO₂ layer on Ru(0001), with 3.8 OH per nm² (a model of ruthenium's native oxide), by H₂O [water]", "what_changes": "the inhibitor"}, {"series": "Selective deposition: a molecule's loss from a layer of SiMe₂(NMe₂)₂ [bis(dimethylamino)dimethylsilane] on a disordered RuO₂ layer on Ru(0001), with 3.8 OH per nm² (a model of ruthenium's native oxide), by each co-reactant", "what_changes": "the co-reactant"}], "method": {"slab": "The slab has 3 atomic layers of the metal, of which the lowest is held at the bulk's places, under 16 formula units of RuO₂ that a learned potential cooled from 1400 K. r²SCAN+rVV10 chose the places of three split water molecules, and then relaxed shaken forms and the potential's annealed ones, until 60 further shakes gained under 0.02 eV. It carries a layer of SiC₄H₁₂N from SiMe₂(NMe₂)₂, held by Si–O bonds, in place of some of the face's H (SiMe₂(NMe₂)₂ + H* → SiC₄H₁₂N* + C₂H₇N), with 3 in the cell, or 1.9 per nm². Learned potentials proposed that packing, and it's full by our own criterion. For each sort of loss up to three molecules were tried, from the half that the potential finds better held (or the nearest pairs, for a disulfide), and the easiest is given. A weaker one may go sooner, and the last ones later. For this record DFT relaxed all but the 25 held atoms of the slab's 183 (Ru₉₁Si₃C₁₂H₃₉N₃O₃₅), in a periodic cell of 13.49 by 13.49 Å at 120° (1.57 nm²) that is 27.5 Å high.", "dft": "Plane-wave PAW DFT, with a cutoff of 540 eV (around which the plane waves fade out), the single k-point (0.25, 0.25), Gaussian smearing of 0.2 eV and a dipole correction. Each gas is one molecule in a box, at the same cutoff. Structures were converged on r²SCAN+rVV10's own forces, to 0.03 eV/Å unless a doubt says otherwise, by our optimiser, in which a learned potential only chooses the next point. Each energy is then a single point with a search for lower electronic states, magnetic ones included.", "search_for_poses": "The bound state is the lowest unreacted one that the searches for reactions met, so only places near the reacting sites were tried.", "search_for_reactions": "The sorts of reaction were chosen by rule, from the molecule's groups and the face's sites. Each was searched with the potential PET-MAD (PET-MAD-S 1.6, learned from r²SCAN without spin), with D3(BJ) added, from many docked starts at a few sites of each kind, by climbing from half-made bonds and by driving them. DFT followed the likeliest paths of the likeliest sorts, going by their tops and by how firmly their products are held. A product is its own path's, where one was joined, and a lower one may lie at another site. A saddle has a negative curvature in DFT, and was followed down on both sides. No barrier was searched for between the gas, the bound state and a path's own start. A lower path, or another reaction altogether, may exist.", "warnings": "The optimiser's points go through the program's interface for dynamics, which can warn of a trajectory's energy whenever the search jumps to an unrelated structure. A real change of electronic state at a given structure shows against its single point, and is then listed as a doubt.", "states": "All of these are r²SCAN+rVV10's, unless a key names another method. An atom's number is its place in the cell, and a bonded neighbour is any atom within about 1.3 times the sum of the covalent radii, which at a saddle can be a mere contact. Energies count from the surface before the step, with any arriving gas far away. An imaginary wavenumber is from DFT's curvature along a direction that the optimiser's model gave, so its size is a lower limit. Atoms' moments are Hirshfeld's. Where a molecule has no bound empty level, its LUMO is a state of its box. A d band's centre is taken from 10 eV below the Fermi level to 5 eV above. The dipole is the whole cell's, and is positive where its positive end is on top. Lists of vibrations hold the other atoms still, and so can give a smaller imaginary one. Positions are those of the molecule and the atoms that hold it, with the vacuum along +z."}, "known_errors": ["This method's transition states missed our check against measurements: r²SCAN+rVV10 put 18 of 19, mostly of small molecules on silicon and metals, lower against the gas than experiments do, and was off by 0.38 eV on average (76% of their mean size, or 3.7 decades in a rate at 250 °C), and rev-vdW-DF2 by 0.30 eV (59%). A second check judged r²SCAN+rVV10's mean errors by pass marks that we fixed beforehand. Its measurements are mostly of small molecules, and its desorptions mostly of weakly bound ones, near 200 K. The 55 free-energy barriers to desorption from metals were 22% off, mostly too high, which passes, but is no better than guessing one value for all (rev-vdW-DF2 was 30% off, mostly too low, and misses). Without Au and Ag r²SCAN+rVV10's error is 32%, which would miss. The 31 on bare oxides and graphite were 18% off, which passes (rev-vdW-DF2 was 29% off, and misses). The 20 prefactors of desorption were 1.5 decades off, mostly too high, which only just passes, but is no better than guessing one value for all. The 16 free-energy barriers to a first reaction on metals were 26% off, mostly too low, which misses (rev-vdW-DF2 was 26% off, mostly too low, and misses). The 14 free-energy barriers to a layer's decomposition on metals were 51% off, mostly too high, which misses, and is no better than guessing one value for all (rev-vdW-DF2 was 50% off, and misses). The worst was four times too high, in a perfect layer that left its fragments no free site, and 3 more layers gave no value. The 10 chances that a precursor reacts at a collision were 4.2 decades off, too high in 8, which misses, and is no better than guessing one value for all (rev-vdW-DF2 was 4.0 decades off, too high in 8, and misses). About half of those references are our estimates from the dose that saturates a face, whereas the calculation is for its best site. The 12 chances that H₂ or CH₄ reacts at a collision with a metal were 1.6 decades off, too high in 12, which passes (rev-vdW-DF2 was 1.0 decades off, too high in 10, and passes). The 43 full layers' densities were 27% off, which misses. On metals the outcome was right for 42 of 43 molecules that react on heating, and 18 of 27 that leave whole, which misses. Another 5 of its slowest cases hadn't ended. No rate was checked for a precursor of Mo, Ru or Hf, on a native oxide, or for any precursor on a layer.", "Outside the rates, energies are electronic ones, extrapolated to no smearing, with no zero-point, thermal or entropy terms and no spin–orbit coupling. They hold for this slab and coverage, and the slab's size wasn't varied for this case.", "The layer is one small, perfect patch, and its neighbours' rearranging adds noise to every energy. A molecule beside a gap, a step or an earlier loss may go much sooner. One that has made further bonds to the face or to its neighbours, which this layer leaves out, may go much later.", "These are calculated steps on ideal slabs, and no forecast of whether or where a film grows, even where the methods agree. A rule that we built on such steps called 22 of 50 published cases of selective deposition rightly (44%), where always saying “no selectivity” gets 25."], "doubts": ["Some of these results are doubtful; see the notes after them."], "binding": {"value": {"quantity": "adsorption energy, which is negative where it binds. With its sign turned it's the barrier to desorption, if none lies in the way of adsorption", "eV": {"r²SCAN+rVV10": -0.73, "optB88-vdW": -0.47, "rev-vdW-DF2": -0.44, "RPBE": 0.51}}, "held_by": "1 bond between its O and the face's Ru and 1 hydrogen bond between its H and the face's O", "shortest_distances_Å": {"its O to the face's Ru": 2.23, "its H to the face's O": 1.64}, "its_most_stretched_bond": "O–H, by 4%", "states": {"the surface alone": {"bonded_neighbours_Å": {"Ru79": "O107 1.80, O105 1.90, O120 2.00, O86 2.02, Ru62 2.60, Ru57 2.67, Ru63 3.03", "O90": "Ru112 1.92, Ru106 1.93"}, "bader_charges_e": {"Ru79": 1.32, "O90": -0.82}, "moments_muB": {"cell": -2.41, "Ru79": 0.43, "O90": 0.29}, "work_function_eV": 4.48, "d_band_centres_from_the_fermi_level_eV": {"Ru79": -1.76}, "cell's_moment_by_method_muB": {"r²SCAN+rVV10": 2.4, "rev-vdW-DF2": 0.2, "optB88-vdW": 0.2, "RPBE": 0.1}, "dipole_e_Å": 0.69}, "the free molecule": {"bonded_neighbours_Å": {"O184": "H185 0.96, H186 0.96", "H186": "O184 0.96"}, "bader_charges_e": {"O184": -1.13, "H186": 0.57}, "homo_lumo_gap_eV": {"r²SCAN+rVV10": 7.22}}, "the bound molecule": {"bonded_neighbours_Å": {"Ru79": "O107 1.85, O105 1.93, O120 2.02, O86 2.04, O184 2.23, Ru57 2.61, Ru62 2.68, Ru63 3.02", "O90": "Ru106 1.92, Ru112 1.96", "O184": "H185 0.97, H186 1.00, Ru79 2.23", "H186": "O184 1.00"}, "bader_charges_e": {"Ru79": 1.38, "O90": -0.91, "O184": -1.15, "H186": 0.64, "sum over the atoms from the gas": 0.09}, "moments_muB": {"cell": -3.19, "Ru79": 0.26, "O90": 0.2, "O184": 0.01, "H186": 0.0}, "work_function_eV": 4.46, "dipole_e_Å": 0.69}}, "vibrations": {"method": "r²SCAN+rVV10, harmonic, with imaginary wavenumbers written as negative", "moving_atoms": "H2O2", "zero_point_energy_less_the_reactants_eV": 0.12, "wavenumbers_per_cm": [3637, 3081, 1615, 927, 782, 619, 455, 378, 336, 272, 233, 153]}, "positions_Å": "Ru79 3.99 3.35 12.34; O90 2.08 5.11 14.56; Ru106 2.55 6.48 13.29; Ru112 0.81 4.68 13.13; O184 3.19 2.81 14.36; H185 2.33 2.43 14.12; H186 2.94 3.72 14.69"}, "notes_on_the_binding": ["In optB88-vdW the atoms' moments differ much from r²SCAN+rVV10's in the surface alone and the bound molecule.", "In rev-vdW-DF2 the atoms' moments differ much from r²SCAN+rVV10's in the surface alone and the bound molecule.", "In RPBE the atoms' moments differ much from r²SCAN+rVV10's in the surface alone and the bound molecule."], "reactions": [{"sort": "the group's replacement by the co-reactant", "equation": "C₄H₁₂NOSi* + H₂O → C₄H₁₃NOSi + OH*", "reacting_bonds": {"where_the_path's_search_began": "at a Ru atom bonded to five O, for the first molecule that was tried", "bonds_to_form": ["H185–O126"], "bonds_to_break": ["O184–H185"], "pairs_that_the_search_drew_together": ["O184–Ru88"], "bonds_free_to_break_or_stay": ["O126–Ru82", "O126–Ru88"]}, "outcome": "Two saddles were found on the path.", "doubts": ["Some of these results are doubtful; see the notes after them."], "values": [{"quantity": "barrier, from the bound molecule to the highest saddle", "eV": {"r²SCAN+rVV10": 0.65, "optB88-vdW": 0.54, "rev-vdW-DF2": 0.58, "RPBE": 0.38}, "agreement": "The slab's 3 methods with dispersion span 0.11 eV, or 17% of r²SCAN+rVV10's value."}, {"quantity": "energy of the highest saddle, from the reactants apart", "eV": {"r²SCAN+rVV10": -0.08, "optB88-vdW": 0.07, "rev-vdW-DF2": 0.14, "RPBE": 0.89}}, {"quantity": "reaction energy with all the products on the surface, from the reactants apart", "eV": {"r²SCAN+rVV10": -0.82, "optB88-vdW": -0.67, "rev-vdW-DF2": -0.64, "RPBE": -0.08}}, {"quantity": "reaction energy with the by-product in the gas, from the reactants apart", "eV": {"r²SCAN+rVV10": 0.57, "optB88-vdW": 0.8, "rev-vdW-DF2": 0.53, "RPBE": -0.7}, "agreement": "The slab's 3 methods with dispersion agree on the sign, and span 0.27 eV, or 47% of r²SCAN+rVV10's value. RPBE, without dispersion, has the opposite sign to r²SCAN+rVV10."}, {"quantity": "desorption energy of the by-product, which includes the surface's relaxation afterwards, with no barrier searched for", "eV": {"r²SCAN+rVV10": 1.39, "optB88-vdW": 1.46, "rev-vdW-DF2": 1.17, "RPBE": -0.61}}], "notes": ["Where two minima follow each other on the path, the saddle between them wasn't located. They can differ in conformation or in bonding.", "In optB88-vdW the atoms' moments differ much from r²SCAN+rVV10's in the surface before the step, saddle 1, saddle 2, intermediate 3, the path's end, the adsorbed complex and the surface after the step.", "In rev-vdW-DF2 the atoms' moments differ much from r²SCAN+rVV10's in the surface before the step, saddle 1, saddle 2, intermediate 3, the path's end, the adsorbed complex and the surface after the step.", "In RPBE the atoms' moments differ much from r²SCAN+rVV10's in the surface before the step, saddle 1, saddle 2, intermediate 3, the path's end, the adsorbed complex and the surface after the step."], "states": [{"state": "the path's start", "is": "a minimum", "energy_eV": -0.18, "lengths_Å": {"H185–O126": 5.39, "O184–H185": 0.96, "O184–Ru88": 7.04, "O126–Ru82": 2.11, "O126–Ru88": 2.13}}, {"state": "intermediate 1", "is": "a minimum", "energy_eV": -0.24, "lengths_Å": {"H185–O126": 4.08, "O184–H185": 0.96, "O184–Ru88": 4.91, "O126–Ru82": 2.08, "O126–Ru88": 2.15}}, {"state": "saddle 1", "is": "a saddle", "energy_eV": -0.08, "lengths_Å": {"H185–O126": 3.25, "O184–H185": 0.96, "O184–Ru88": 3.27, "O126–Ru82": 2.01, "O126–Ru88": 2.44}, "angles_deg": {"O184–H185–O126": 92, "Ru82–O126–H185": 150, "Ru88–O126–H185": 72}, "imaginary_wavenumber_per_cm": 39, "bonded_neighbours_Å": {"Ru82": "O122 1.88, O126 2.01, O99 2.02, O93 2.10, O92 2.23, Ru60 2.67", "Ru88": "O120 1.91, O98 1.96, O119 2.02, O92 2.07, Ru55 2.68, Ru51 2.70, Ru56 2.78", "O126": "Si148 1.68, Ru82 2.01", "O184": "H185 0.96, H186 0.98", "H185": "O184 0.96"}, "bader_charges_e": {"Ru82": 1.34, "Ru88": 1.34, "O126": -1.33, "O184": -1.22, "H185": 0.57}, "moments_muB": {"cell": -2.93, "Ru82": -0.34, "Ru88": -1.02, "O126": -0.04, "O184": 0.0, "H185": 0.0}, "work_function_eV": 4.54, "dipole_e_Å": 0.64}, {"state": "intermediate 2", "is": "a minimum", "energy_eV": -0.44, "lengths_Å": {"H185–O126": 2.48, "O184–H185": 0.97, "O184–Ru88": 2.22, "O126–Ru82": 1.95, "O126–Ru88": 3.08}}, {"state": "saddle 2", "is": "a saddle", "energy_eV": -0.44, "lengths_Å": {"H185–O126": 2.08, "O184–H185": 0.97, "O184–Ru88": 2.18, "O126–Ru82": 1.97, "O126–Ru88": 3.17}, "angles_deg": {"O184–H185–O126": 123, "Ru82–O126–H185": 135, "Ru88–O126–H185": 54}, "imaginary_wavenumber_per_cm": 116, "bonded_neighbours_Å": {"Ru82": "O122 1.88, O126 1.97, O99 2.04, O93 2.06, O92 2.24, Ru60 2.74", "Ru88": "O120 1.90, O98 1.94, O119 2.03, O92 2.06, O184 2.18, Ru55 2.61, Ru51 2.66, Ru56 2.76", "O126": "Si148 1.65, Ru82 1.97", "O184": "H185 0.97, H186 0.98, Ru88 2.18", "H185": "O184 0.97"}, "bader_charges_e": {"Ru82": 1.4, "Ru88": 1.36, "O126": -1.35, "O184": -1.15, "H185": 0.62}, "moments_muB": {"cell": -2.38, "Ru82": -0.49, "Ru88": -0.83, "O126": -0.04, "O184": -0.01, "H185": 0.0}, "work_function_eV": 4.42, "dipole_e_Å": 0.74}, {"state": "intermediate 3", "is": "a minimum", "energy_eV": -0.82, "lengths_Å": {"H185–O126": 1.07, "O184–H185": 1.36, "O184–Ru88": 2.01, "O126–Ru82": 2.1, "O126–Ru88": 3.53}, "bonded_neighbours_Å": {"Ru82": "O122 1.90, O93 2.05, O92 2.05, O99 2.06, O126 2.10, Ru60 2.77", "Ru88": "O120 1.94, O98 1.95, O184 2.01, O119 2.04, O92 2.09, Ru55 2.56, Ru51 2.67, Ru56 2.69", "O126": "H185 1.07, Si148 1.70, Ru82 2.10", "O184": "H186 0.97, Ru88 2.01", "H185": "O126 1.07"}, "bader_charges_e": {"Ru82": 1.38, "Ru88": 1.34, "O126": -1.4, "O184": -1.11, "H185": 0.65}, "moments_muB": {"cell": -1.3, "Ru82": -0.4, "Ru88": -0.02, "O126": -0.01, "O184": 0.0, "H185": 0.0}, "work_function_eV": 4.45, "dipole_e_Å": 0.71, "other_bonds_since_the_reactants": "Ru55–O92 parted"}, {"state": "the path's end", "is": "a minimum", "energy_eV": -0.82, "lengths_Å": {"H185–O126": 1.07, "O184–H185": 1.36, "O184–Ru88": 2.01, "O126–Ru82": 2.1, "O126–Ru88": 3.53}, "bonded_neighbours_Å": {"Ru82": "O122 1.90, O93 2.05, O92 2.05, O99 2.06, O126 2.10, Ru60 2.77", "Ru88": "O120 1.93, O98 1.95, O184 2.01, O119 2.04, O92 2.09, Ru55 2.56, Ru51 2.67, Ru56 2.68", "O126": "H185 1.07, Si148 1.70, Ru82 2.10", "O184": "H186 0.97, Ru88 2.01", "H185": "O126 1.07"}, "bader_charges_e": {"Ru82": 1.38, "Ru88": 1.34, "O126": -1.4, "O184": -1.11, "H185": 0.65}, "moments_muB": {"cell": -1.27, "Ru82": -0.41, "Ru88": -0.02, "O126": -0.01, "O184": 0.0, "H185": 0.0}, "work_function_eV": 4.45, "dipole_e_Å": 0.71, "other_bonds_since_the_reactants": "Ru55–O92 parted"}, {"state": "the surface after the step", "is": "a minimum", "lengths_Å": {"O184–Ru88": 2.12}, "bonded_neighbours_Å": {"Ru82": "O122 1.87, O99 2.02, O93 2.11, O184 2.12, O92 2.23, Ru60 2.67", "Ru88": "O120 1.93, O98 1.94, O119 2.02, O92 2.08, O184 2.12, Ru55 2.67, Ru56 2.72, Ru51 2.75", "O184": "H186 0.97, Ru82 2.12, Ru88 2.12"}, "bader_charges_e": {"Ru82": 1.28, "Ru88": 1.35, "O184": -1.04}, "moments_muB": {"cell": -2.68, "Ru82": -0.15, "Ru88": -0.65, "O184": -0.01}, "work_function_eV": 4.55, "cell's_moment_by_method_muB": {"r²SCAN+rVV10": 2.7, "rev-vdW-DF2": 0.4, "optB88-vdW": 0.3, "RPBE": 0.1}, "dipole_e_Å": 0.62, "other_bonds_since_the_reactants": "Ru82–O184 formed"}, {"state": "the leaving gas", "is": "a molecule of SiC₄H₁₃NO", "lengths_Å": {"H185–O126": 0.96}, "bonded_neighbours_Å": {"O126": "H185 0.96, Si148 1.65", "H185": "O126 0.96"}, "bader_charges_e": {"O126": -1.43, "H185": 0.58}, "homo_lumo_gap_eV": {"r²SCAN+rVV10": 4.87}}], "vibrations_at_its_top": {"method": "r²SCAN+rVV10, harmonic, with imaginary wavenumbers written as negative", "moving_atoms": "C4H15NO3Si", "zero_point_energy_less_the_reactants_eV": 0.1, "wavenumbers_per_cm": [3828, 3684, 3476, 3153, 3135, 3133, 3109, 3107, 3069, 3044, 3028, 2997, 2987, 2955, 2949, 1650, 1516, 1494, 1479, 1474, 1463, 1460, 1455, 1449, 1434, 1427, 1297, 1268, 1265, 1182, 1155, 1110, 1079, 1008, 895, 836, 822, 788, 776, 760, 742, 700, 679, 668, 607, 453, 437, 402, 387, 366, 359, 354, 342, 320, 305, 303, 272, 268, 225, 213, 177, 174, 164, 155, 152, 129, 110, 108, 87, 71, 50, -29]}, "positions_Å": {"saddle 1": "Ru51 -5.43 12.51 10.32; Ru55 -3.97 10.08 10.14; Ru56 -2.71 12.56 10.11; Ru60 -1.30 10.13 10.14; Ru82 -0.78 10.48 12.74; Ru88 -3.97 11.55 12.37; O92 -2.76 9.95 11.87; O93 -0.19 12.36 12.03; O98 -5.48 12.80 12.32; O99 -1.41 8.74 13.57; O119 -5.44 10.30 12.93; O120 -2.77 12.99 12.01; O122 0.83 10.62 13.71; O126 -2.13 11.30 13.97; Si148 -2.07 11.16 15.63; C149 -2.43 12.86 16.28; H150 -3.33 13.25 15.80; H151 -2.58 12.87 17.36; H152 -1.62 13.54 16.02; C153 -3.28 9.79 16.10; H154 -2.77 8.85 16.31; H155 -3.98 9.56 15.28; H156 -3.86 10.04 16.99; C157 0.48 11.60 16.72; N158 -0.56 10.67 16.31; C159 -0.10 9.30 16.42; H160 1.38 11.49 16.09; H161 0.15 12.63 16.64; H162 0.78 11.40 17.76; H163 -0.86 8.59 16.09; H164 0.18 9.07 17.46; H165 0.78 9.13 15.79; O184 -5.18 11.98 15.38; H185 -4.93 11.09 15.62; H186 -6.07 11.88 15.00", "the surface after the step": "Ru60 -1.30 10.13 10.16; Ru82 -0.85 10.51 12.77; Ru88 -3.90 11.54 12.33; O92 -2.76 9.88 11.80; O93 -0.20 12.38 12.04; O99 -1.45 8.77 13.59; O122 0.71 10.65 13.77; O184 -2.47 11.32 13.88; H186 -2.71 10.61 14.49"}, "notes_on_the_results": {"doubts": ["The path's start lies 0.55 eV above the adsorbed complex. No path up to it was converged, so a higher saddle may lie there.", "One of the potential's lowest adsorbed complexes reacted as DFT relaxed it, by this step or another, so there may be a way with no barrier.", "The single point of the surface after the step has a force of 0.10 eV/Å, where the run that made its structure had 0.02."]}}, {"sort": "the group's removal with the co-reactant", "equation": "C₄H₁₂NSi* + H₂O → C₄H₁₃NOSi + H*", "outcome": "DFT joined no sound path from the reactants to the product. Nor did it find a saddle near the proposed top.", "doubts": ["Some of these results are doubtful; see the notes after them."], "reference": "Its energies count from another form of the surface, 0.03 eV below the prepared one in r²SCAN+rVV10, unlike the binding's. A barrier from the bound molecule, and the rates, take each state from its own form of the surface, and the plain difference of the two states' energies is 0.03 eV smaller.", "values": [{"quantity": "barrier, from the bound molecule to the constrained top", "eV": {"r²SCAN+rVV10": 1.62, "optB88-vdW": 1.39, "rev-vdW-DF2": 1.33, "RPBE": 0.89}, "agreement": "The slab's 3 methods with dispersion span 0.29 eV, or 18% of r²SCAN+rVV10's value."}, {"quantity": "energy of the constrained top, from the reactants apart", "eV": {"r²SCAN+rVV10": 0.89, "optB88-vdW": 0.91, "rev-vdW-DF2": 0.89, "RPBE": 1.39}}, {"quantity": "reaction energy with the by-product in the gas, from the reactants apart", "eV": {"r²SCAN+rVV10": 0.51, "optB88-vdW": 0.74, "rev-vdW-DF2": 0.46, "RPBE": -0.92}}], "notes": ["In optB88-vdW the atoms' moments differ much from r²SCAN+rVV10's in the surface before the step, the surface after the step and the constrained top.", "In rev-vdW-DF2 the atoms' moments differ much from r²SCAN+rVV10's in the surface before the step, the surface after the step and the constrained top.", "In RPBE the atoms' moments differ much from r²SCAN+rVV10's in the surface before the step, the surface after the step and the constrained top."], "states": [{"state": "the constrained top", "lengths_Å": {"Si130–O184": 1.84, "H185–O110": 1.22, "O184–H185": 1.23, "Si130–O110": 1.91, "N140–Ru118": 2.09}, "bonded_neighbours_Å": {"O110": "H185 1.22, Si130 1.91, Ru118 2.10, Ru112 2.13", "Ru118": "O111 1.89, O113 1.98, O77 2.04, O128 2.06, O110 2.10, N140 2.09", "Si130": "O184 1.84, O110 1.91, C135 1.86, C131 1.89, N140 1.94", "N140": "C139 1.48, C141 1.48, Si130 1.94, Ru118 2.09", "O184": "H186 0.99, H185 1.23, Si130 1.84", "H185": "O110 1.22, O184 1.23"}, "bader_charges_e": {"O110": -1.3, "Ru118": 1.73, "Si130": 3.06, "N140": -1.28, "O184": -1.36, "H185": 0.61}, "moments_muB": {"cell": -2.55, "O110": 0.03, "Ru118": 1.05, "Si130": 0.01, "N140": 0.0, "O184": 0.0, "H185": 0.0}, "work_function_eV": 4.71, "dipole_e_Å": 0.49}, {"state": "the surface after the step", "is": "a minimum", "lengths_Å": {"H185–O126": 0.97}, "bonded_neighbours_Å": {"O126": "H185 0.97, Ru82 2.11, Ru88 2.13", "H185": "O126 0.97"}, "bader_charges_e": {"O126": -1.04, "H185": 0.59}, "moments_muB": {"cell": -2.8, "O126": -0.02, "H185": 0.0}, "work_function_eV": 4.61, "cell's_moment_by_method_muB": {"r²SCAN+rVV10": 2.8, "rev-vdW-DF2": 0.4, "optB88-vdW": 0.3, "RPBE": 0.1}, "dipole_e_Å": 0.58}], "notes_on_the_results": {"doubts": ["Its top is no saddle, but a structure on the way that stands in for one, so it's rough.", "As the surface before the step was relaxed, O87–Ru121 formed, so it may differ from its description.", "By the adsorbed complex, O87–Ru121 parted too. The energies include that.", "The single point of the surface before the step has a force of 0.09 eV/Å, where the run that made its structure had 0.01."]}}], "rates": {"about": "Rates are by transition-state theory, from each named method's energies on r²SCAN+rVV10's structures, with a value for each temperature. The spread is the range of the methods' logarithms. rev-vdW-DF2 and optB88-vdW are close kin, so their agreement shows little. Gases are ideal, with their translation, rigid rotation, symmetry number and spin. Calculated vibrations are r²SCAN+rVV10's harmonic ones, of the whole molecule and of the surface's light atoms that it engages. A small imaginary one counts as real, and any under 50 cm⁻¹ is raised to that. Estimated vibrations come from a rule of ours, which turns a gas's rigid motions into soft vibrations and is fitted to calculated ones, so their prefactors are only typical ones. On 919 calculated states, most of them outside that fit, it misses the free energy's thermal part by 12% on average (about 13-fold in a rate at 280 °C), and by far more with bulky ligands, so it's shifted to match a like calculated state where there is one. Every site is taken to cover 0.2 nm², to match the calculated one, to ignore its neighbours and to trap each molecule that strikes it while it's empty. Desorption follows from that by detailed balance. “At once” marks a constant over kT/h, about 10¹³ s⁻¹, where this theory fails and no spread is given. A reaction's rate is how fast an unreacted site is converted for good, if that were its only reaction. A layer's group that leaves as a molecule counts as lost only once it's in the gas. The rate includes the wait for a molecule, so it can't exceed the collisions, and methods that all reach that limit may still differ on the barrier. Tunnelling, other conformers and a weakly bound molecule's free gliding are left out, so the spread isn't the whole error. These are single steps on an ideal face, and not rates of growth.", "celsius": [150, 250, 350, 450], "gas_pressure_Pa": 10, "log10_collisions_with_a_site_per_second": [4.8, 4.7, 4.7, 4.7], "the_whole_molecule": {"vibrations": "calculated", "entropy_of_adsorption_J_per_mol_K_at_250_C_and_1_bar": -158, "desorption": {"log10_prefactor_per_second_at_250_C": 16.8, "arrhenius_activation_energy_eV_at_250_C": {"r²SCAN+rVV10": 0.64}, "log10_rate_constant_per_second": {"r²SCAN+rVV10": [9.2, 10.7, 11.6, 12.3], "rev-vdW-DF2": [12.7, "at once", "at once", "at once"], "optB88-vdW": [12.3, "at once", "at once", "at once"], "spread": [3.5, null, null, null]}}, "log10_share_of_sites_taken_if_it_did_not_react": {"r²SCAN+rVV10": [-4.4, -5.9, -6.9, -7.7], "rev-vdW-DF2": [-7.9, -8.7, -9.3, -9.7], "optB88-vdW": [-7.5, -8.4, -9.0, -9.5], "spread": [3.5, 2.8, 2.4, 2.0]}}, "reactions": [{"equation": "C₄H₁₂NOSi* + H₂O → C₄H₁₃NOSi + OH*", "vibrations": "calculated", "over_its_transition_state_from_the_bound_molecule": {"log10_prefactor_per_second_at_250_C": 13.5, "arrhenius_activation_energy_eV_at_250_C": {"r²SCAN+rVV10": 0.67, "rev-vdW-DF2": 0.6, "optB88-vdW": 0.57}, "log10_rate_constant_per_second": {"r²SCAN+rVV10": [5.5, 7.0, 8.0, 8.8], "rev-vdW-DF2": [6.3, 7.7, 8.6, 9.3], "optB88-vdW": [6.7, 8.0, 8.9, 9.5], "spread": [1.2, 1.0, 0.9, 0.7]}}, "log10_reverse_rate_constant_per_second": {"r²SCAN+rVV10": [3.5, 5.4, 6.6, 7.5], "rev-vdW-DF2": [3.0, 5.0, 6.3, 7.2], "optB88-vdW": [3.5, 5.4, 6.6, 7.5], "spread": [0.5, 0.4, 0.3, 0.3]}, "desorption_of_its_by_product": {"log10_prefactor_per_second_at_250_C": 19.4, "arrhenius_activation_energy_eV_at_250_C": {"r²SCAN+rVV10": 1.33, "rev-vdW-DF2": 1.12, "optB88-vdW": 1.41}, "log10_rate_constant_per_second": {"r²SCAN+rVV10": [3.5, 6.5, 8.6, 10.1], "rev-vdW-DF2": [6.0, 8.6, 10.3, 11.5], "optB88-vdW": [2.6, 5.8, 8.0, 9.5], "spread": [3.4, 2.8, 2.3, 2.0]}}, "log10_chance_that_a_colliding_molecule_reacts_before_it_leaves": {"r²SCAN+rVV10": [-4.0, -3.7, -3.6, -3.5], "rev-vdW-DF2": [-6.4, -5.8, -5.4, -5.1], "optB88-vdW": [-6.5, -5.3, -4.9, -4.6], "spread": [2.5, 2.1, 1.8, 1.6]}, "log10_rate_per_site_per_second_if_it_were_the_only_reaction": {"r²SCAN+rVV10": [0.7, 1.0, 1.1, 1.1], "rev-vdW-DF2": [-1.6, -1.1, -0.7, -0.4], "optB88-vdW": [-1.8, -0.6, -0.2, 0.0], "spread": [2.5, 2.1, 1.8, 1.5]}}, {"equation": "C₄H₁₂NSi* + H₂O → C₄H₁₃NOSi + H*", "note": "A constrained structure stands in for its transition state, so its rate is rough.", "vibrations": "calculated and estimated", "over_its_transition_state_from_the_bound_molecule": {"log10_prefactor_per_second_at_250_C": 13.5, "log10_rate_constant_per_second": {"r²SCAN+rVV10": [-5.5, -1.8, 0.6, 2.4], "rev-vdW-DF2": [-2.0, 1.0, 3.0, 4.4], "optB88-vdW": [-2.7, 0.4, 2.5, 4.0], "spread": [3.5, 2.8, 2.4, 2.0]}}, "log10_rate_per_site_per_second_if_it_were_the_only_reaction": {"r²SCAN+rVV10": [-9.9, -7.8, -6.3, -5.3], "rev-vdW-DF2": [-9.9, -7.8, -6.3, -5.3], "optB88-vdW": [-10.2, -8.0, -6.5, -5.4], "spread": [0.3, 0.2, 0.2, 0.1]}}]}, "notes_on_the_results": {"doubts": ["This is one patch of 1.6 nm², whose sites differ from each other and from other patches', and it has many forms of much the same energy. Its thickness and oxygen content were set, and not calculated. In r²SCAN+rVV10 some of its Ru have weak moments, which weren't checked against a measurement.", "The layer is crowded, in that its weakest molecule gains 0.4 eV less than a lone one in r²SCAN+rVV10. Any one molecule's loss can relieve that, so a fast loss may only thin the layer.", "The face has rearranged under the bound molecule, in that 1 of its Ru–O bonds parted. The binding includes that, and no barrier to it was searched for."]}, "run_times": ["a run of the DFT code that needed more memory, 24 runs (166 to 186 atoms): 796 to 5,485 s each on 16 vCPUs (AMD EPYC, Intel Xeon).", "r²SCAN+rVV10 relaxation, with the learned potential PET-MAD choosing the steps, 10 runs (166 to 186 atoms): 935 to 4,297 s each on 32 vCPUs (AMD EPYC, Intel Xeon).", "r²SCAN+rVV10 single point, with a search for lower electronic states, 19 runs (166 to 186 atoms): 857 to 3,156 s each on 16 vCPUs (AMD EPYC, Intel Xeon).", "r²SCAN+rVV10 relaxation of a molecule in the DFT code, with the learned potential PET-MAD choosing the steps, 3 runs (3 to 20 atoms): 14 to 142 s each on 8 vCPUs (AMD EPYC, Intel Xeon).", "r²SCAN+rVV10 single point of a molecule in the DFT code, with a search for lower electronic states, 3 runs (3 to 20 atoms): 15 to 181 s each on 8 vCPUs (AMD EPYC, Intel Xeon).", "search for the step's paths with the learned potential PET-MAD and D3(BJ), 2 runs (186 atoms): 6,509 to 7,074 s each on 32 vCPUs (AMD EPYC, Intel Xeon).", "r²SCAN+rVV10 search for saddles and their ends in the DFT code, with the learned potential PET-MAD choosing the steps, 2 runs (186 atoms): 23,509 to 54,198 s each on 32 vCPUs (AMD EPYC, Intel Xeon).", "r²SCAN+rVV10 relaxation, with the learned potential PET-MAD choosing the steps (183 atoms): 4,265 s on 16 vCPUs (Intel Xeon).", "anneals by molecular dynamics, and relaxations with a learned potential, and not DFT, 2 runs (166 atoms): 24 to 57 s each on one shared H100.", "rev-vdW-DF2 single point of a molecule in the DFT code, with a search for lower electronic states, 3 runs (3 to 20 atoms): 9 to 65 s each on 8 vCPUs (AMD EPYC, Intel Xeon).", "optB88-vdW single point of a molecule in the DFT code, with a search for lower electronic states, 3 runs (3 to 20 atoms): 16 to 31 s each on 8 vCPUs (AMD EPYC).", "RPBE single point of a molecule in the DFT code, with a search for lower electronic states, 3 runs (3 to 20 atoms): 6 to 40 s each on 8 vCPUs (AMD EPYC, Intel Xeon).", "rev-vdW-DF2 single point, with a search for lower electronic states, 4 runs (166 to 186 atoms): 703 to 3,360 s each on 16 vCPUs (AMD EPYC, Intel Xeon).", "optB88-vdW single point, with a search for lower electronic states, 4 runs (166 to 186 atoms): 609 to 2,338 s each on 16 vCPUs (AMD EPYC, Intel Xeon).", "RPBE single point, with a search for lower electronic states, 4 runs (166 to 186 atoms): 750 to 1,532 s each on 16 vCPUs (AMD EPYC, Intel Xeon).", "rev-vdW-DF2 single points on 6 structures in the DFT code, with a search for lower electronic states (186 atoms): 13,465 s on 16 vCPUs (Intel Xeon).", "optB88-vdW single points on 6 structures in the DFT code, with a search for lower electronic states (186 atoms): 13,113 s on 16 vCPUs (Intel Xeon).", "RPBE single points on 6 structures in the DFT code, with a search for lower electronic states (186 atoms): 6,893 s on 16 vCPUs (Intel Xeon).", "search for the lowest product with the learned potential PET-MAD and D3(BJ) (186 atoms): 464 s on 32 vCPUs (Intel Xeon).", "r²SCAN+rVV10 search near a path's top in the DFT code, with the learned potential PET-MAD choosing the steps, 2 runs (186 atoms): 3,975 to 10,177 s each on 32 vCPUs (AMD EPYC, Intel Xeon).", "r²SCAN+rVV10 force constants by finite differences in the DFT code, 10 runs (183 to 186 atoms): 1,378 to 7,615 s each on 32 vCPUs (AMD EPYC, Intel Xeon).", "r²SCAN+rVV10 force constants by finite differences in the DFT code, 2 runs (3 to 20 atoms): 57 to 627 s each on 8 vCPUs (AMD EPYC).", "r²SCAN+rVV10 force constants by finite differences in the DFT code (166 atoms): 5,489 s on 16 vCPUs (Intel Xeon)."]}